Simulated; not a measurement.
{"formula": "TbSF", "space_group": "P4/nmm", "property": "point defect", "of": {"defect": "Mg on Tb's site"}, "method": {"name": "HSE06 supercell at one k-point, with the atoms held where r²SCAN left them after a search in PBEsol, and corrected for its size", "program": "VASP 6.6.1, with our DFT code for the band gap and the permittivities, our DFT code for the step to the valence-band top, and pydefect 0.10.1 for the correction", "known_error": "Only two deep acceptors' levels were checked, which were 0.06 and 0.13 eV deeper than measured; it binds localised holes less deeply than our study in r²SCAN, by up to 2 eV in the widest gaps. Any check of this hybrid's levels against measurement, here or in the notes, used r²SCAN's step from the supercell's highest filled level to the valence-band top. None was repeated with the hybrid's own step, which is used here. That step is calculated in our DFT code, and is taken to be the same in VASP."}, "notes": ["Charges from +1 to −1 were calculated, in a supercell of 48 atoms whose images lie 10.2 Å apart. There, at one mean-value k-point, away from Γ, VASP relaxed eight defect structures with PBEsol, and then, with r²SCAN, the best at each charge that the defect held. A relaxation stops, often at its first step in the second functional, once it is predicted to gain under 4 meV more in the first or 8 meV in the second, and that gain is counted. One that runs out of steps may have up to 50 meV left. The size correction (after Kumagai and Oba) uses a static permittivity of 13.9 to 15.7 by axis.", "A real Tb ion may take a hole itself, and turn tetravalent, so a state or level that has holes on other atoms may not be real.", "Only the nearest neighbours are listed, so longer bonds may be left out.", "The remaining notes are on the crystal's structure and ground state.", "Tb is calculated as trivalent, with its 4f electrons held in the core, so their moment and levels are left out. Its PAW file is pslibrary's, regenerated with an added f projector that was set by agreement with VASP.", "Tb's filled 4f level can really lie above the anions' bands, and narrow the gap greatly.", "The gap in r²SCAN is typically 20 to 30% too narrow, by our tests."], "caution": "Some of these results are doubtful; see the notes after them.", "values": {"host_band_gap_eV": 2.17, "stable_charges": [0, -1], "further_charges_may_be_stable": true, "transition_levels": [{"charges": "0/-1", "above_valence_band_eV": null, "below_conduction_band_eV": null}]}, "structure": {"origin_choice": 2, "cell": {"a": 3.791, "c": 6.813}, "sites": [["Tb", "2c", 0.25, 0.25, 0.2265], ["S", "2c", 0.25, 0.25, 0.6459], ["F", "2a", 0.75, 0.25, 0]], "relaxed_in": "r²SCAN", "starting_structure": "a measured one from the Crystallography Open Database"}, "ground_state": {"method": "r²SCAN", "program": "our DFT code", "energy_above_hull_meV_per_atom": 0, "magnetic_order_without_4f_moments": "none"}, "notes_on_the_results": {"notes": ["VASP then ran HSE06 on two of the defect's structures and on the perfect cell, with the atoms held. Those are the states that were stable in r²SCAN or might become so, and the hybrid hasn't tested any other charge. The valence-band top is the perfect cell's highest level, moved by HSE06's own step from its k-point to the true top, and the gap of 2.2 eV is HSE06's by our DFT code. The 4f electrons of Tb are held in the core, so any band edge, level or trapping that they would bring is left out. The step from the perfect cell's highest filled level to the valence-band top is 0.28 eV, by two HSE06 runs in our DFT code on r²SCAN's structures: the perfect supercell at its one k-point, and the crystal's own cell on a k-mesh. Having only one k-point shifts that level, usually downwards through the exact exchange, and counting the step from it cancels that error.", "As the Fermi level rises through the gap, the defect's charge goes from 0 to −1. (0/−1) isn't settled: at a charge of 0, the study in r²SCAN, with self-interaction taken out, traps its hole, and the hybrid binds it less than that study does, and by under 0.6 eV if at all, on a structure from that study. It isn't known whether the defect can turn positive.", "Counting from the valence-band top, the study from r²SCAN's energies, in the same gap, has (0/−1) at 0.45 eV. That study's energy at a charge of 0 isn't plain r²SCAN's, whose self-interaction tends to spread a carrier. The trapped hole's energy is taken from its orbital, as calculated in the same structure without that carrier.", "At a charge of −1, it has 5 S at 2.44 to 2.65 Å and 4 F at 2.95 Å, where Tb had 4 F at 2.44 Å and 5 S at 2.82 to 2.86 Å, and lies 0.5 Å off the site.", "With self-interaction taken out, the study in r²SCAN traps a hole 0.45 eV from the valence-band top, at a charge of 0. Methods can differ by half an eV or more on such a carrier, even on one structure.", "These further numbers aren't settled. A state at a charge of 0 isn't counted, since a carrier is bound less than in r²SCAN with its self-interaction taken out. If it is counted, then by HSE06's own states, at 0 and −1, (0/−1) lies 0.01 eV above the valence-band top.", "No starting structure put a second hole into the first one's distortion, so a state with two may lie lower than any here, which would deepen its level or add one."]}, "run_times": {"this_property": ["Our DFT code, r²SCAN single point (6 atoms, 100 k-points): 4 s on 4 vCPUs (AMD EPYC).", "Our DFT code, HSE06 single point (6 atoms, 108 k-points): 9 s on 16 vCPUs (AMD EPYC).", "Our DFT code, r²SCAN single point with band energies (6 atoms, 216 k-points, bands at 4 k-points): 4 s on 4 vCPUs (AMD EPYC).", "Our DFT code, r²SCAN DFPT Γ-point phonons, permittivity and Born charges with their ground state (6 atoms, 150 k-points, 600-point k-mesh for the field's response in a reduced basis, 1,568-point k-mesh for the sum of the electric susceptibility): 98 s on 4 vCPUs (AMD EPYC).", "pydefect, finite-size charge corrections, 15 runs: 2 to 4 s each on 4 vCPUs, summing to 42 s.", "Our DFT code, HSE06 single point of the perfect supercell for the step to the valence-band top (48 atoms, 1 k-point): 44 s on 16 vCPUs (Intel Xeon).", "Our DFT code, HSE06 single point with band edges for the step to the valence-band top (6 atoms, 196 k-points): 19 s on 16 vCPUs (Intel Xeon).", "Its runs, timed or not, include those on the perfect crystal, and the semilocal search for the defect's structures."]}}